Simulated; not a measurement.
{"formula": "Pd2SnO6", "space_group": "C2/m", "property": "Bader charges", "method": {"name": "r²SCAN+rVV10, with Bader's analysis of the density", "program": "our DFT code", "known_error": "In our tests on over 100 crystals, our DFT code's and VASP's mean charges of an element differed by 0.01 e in the median, and by about 0.3 e at most, in perchlorates, where our DFT code's match a calculation with all the electrons."}, "notes": ["Sites are numbered by element in the order of the structure's list, and are given only where an element's atoms differ by 0.05 e or more.", "A Bader charge is not an oxidation state: in a salt it's usually smaller, and in an alloy it also counts how the atoms share the space.", "Our own script averages the atoms' charges, and gives any maximum of the density on a bond between two like atoms of a non-metal or metalloid to those atoms.", "The values leave out spin–orbit coupling.", "The remaining notes are on the crystal's structure and ground state.", "The gap of an oxide of Zn, Cd, In or tetravalent Sn in r²SCAN+rVV10 is often half the real one."], "values": {"mean_charges_e": {"Pd": 1.49, "Sn": 2.5, "O": -0.91}, "charges_of_unlike_sites_e": {"O1": -0.9, "O2": -0.76, "O3": -1.09}, "mean_basin_volumes_Å3": {"Pd": 11.3, "Sn": 10.4, "O": 12.2}}, "structure": {"cell": {"a": 12.236, "b": 3.11, "c": 5.572, "beta": 93.13}, "sites": [["Pd", "4i", 0.3326, 0, 0.6604], ["Sn", "2a", 0, 0, 0], ["O", "4i", 0.1678, 0, 0.1101], ["O", "4i", 0.1716, 0, 0.5725], ["O", "4i", 0.4937, 0, 0.7544]], "relaxed_in": "r²SCAN+rVV10", "starting_structure": "a calculated one from the Alexandria database"}, "ground_state": {"method": "r²SCAN+rVV10", "program": "our DFT code", "energy_above_hull_meV_per_atom": 102, "magnetic_order": "none"}, "run_times": {"this_property": ["Our DFT code, r²SCAN+rVV10 single point with Bader charges (9 atoms, 360 k-points): 20 s on 4 vCPUs (AMD EPYC)."]}}